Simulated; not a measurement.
{"formula": "Sr3Pa2PuP6", "space_group": "C2/m", "property": "relaxed structure and formation energy", "method": {"name": "r²SCAN+rVV10", "program": "dft", "known_error": "On compounds of Pa to Cm in our tests, with or without rVV10, it missed over 50 measured formation enthalpies by 0.07 to 0.08 eV per atom and 147 volumes by 2.2% on average."}, "notes": ["A learned potential took the relaxation's first steps, and DFT finished it. No distortion of lower symmetry was looked for, except any that an order of spins or orbitals brings, so the crystal may be unstable against one.", "The values with spin–orbit coupling rest on a further run, with no atom moved and the spins started along c. All the others leave it out. With Pa to Cm we haven't tested the coupling's effect on the formation energy against measurement, and it can differ much between functionals and between programs.", "The hull is built from a list of measured and predicted phases of these elements, in the same method. Most of those were relaxed by a learned potential and then loosely by DFT, which in a few left the potential's cell as it was.", "In our tests the cohesive energies of Th to Cm missed by up to 1 eV per atom.", "The density takes Pu's mass number as 244.", "The states at the Fermi level are averaged over about 0.1 eV.", "A label such as Sr1 counts that element's sites, in the structure's order.", "Our list of phases has no other structure of this formula, so none was compared.", "Few compounds of Pa have been made, so a missing competing phase is likelier than usual.", "A partly filled 5f shell has several states in r²SCAN, and a calculation can end in one that is up to 0.1 eV per atom above the lowest, with another gap and another ranking of the magnetic orders. In our tests, r²SCAN's volumes for metals with moments on plutonium ran from 6% too small to 10% too large.", "The moments on plutonium are the spins alone, without the orbital moment, which opposes the spin and is usually as large or larger. The real moments on plutonium, and their order, may be quite different, and in many such metals they vanish. With five 5f electrons plutonium's real moment is about 1 μB at most, and with six it is zero, so a larger spin here doesn't mean a larger real moment.", "Protactinium and plutonium have no stable isotopes, so this crystal is radioactive.", "DFT can miss strong correlation in the 5f bands of protactinium and plutonium, so the real states at the Fermi level may be quite different.", "r²SCAN+rVV10 can give a metal moments that are too large, or that the real one lacks, and can choose the wrong order."], "values": {"formation_energy_eV_per_atom": -1.442, "energy_above_hull_meV_per_atom": 17, "cohesive_energy_eV_per_atom": 5.15, "band_gap_eV": 0.0, "states_at_fermi_level_per_eV_per_atom": 0.56, "unenhanced_sommerfeld_coefficient_mJ_per_K2_per_mol_of_atoms": 1.32, "density_g_per_cm3": 6.22, "volume_Å3_per_atom": 25.68, "magnetic_order": "ferromagnetic", "kind_of_order_is_decided_in_this_method": true, "net_moment_μB_per_formula_unit": 5.59, "formation_energy_with_spin_orbit_eV_per_atom": -1.455, "band_gap_with_spin_orbit_eV": 0.0, "states_at_fermi_level_with_spin_orbit_per_eV_per_atom": 0.63, "dimensions_of_bonding": 3, "is_polar": false, "nearest_neighbours_Å": {"Pa–P": 2.79, "Pu–P": 2.89, "Sr–P": 3.03}, "neighbours": {"Sr1": "6 P (2 at 3.03 and 4 at 3.12 Å) [SrP₆ octahedron, angles 83 to 97°]", "Sr2": "6 P (2 at 3.05, 2 at 3.10 and 2 at 3.12 Å) [SrP₆ octahedron, angles 83 to 98°]", "Pa": "6 P at 2.79 Å [PaP₆ octahedron, angles 84 to 94°]", "Pu": "6 P at 2.89 Å [PuP₆ octahedron, angles 84 to 96°]", "P1": "2 Pa at 2.79 Å, 1 Pu at 2.89 Å and 3 Sr (1 at 3.03 and 2 at 3.10 Å)", "P2": "2 Pa at 2.79 Å, 1 Pu at 2.89 Å and 3 Sr (1 at 3.05 and 2 at 3.12 Å)"}, "lowest_mixture_of_other_formulas": [{"formula": "Sr2PaP3", "space_group": "C2/m", "share_of_atoms": 0.75, "formation_energy_eV_per_atom": -1.445, "structure_is_from": "Alexandria"}, {"formula": "PaPu2P3", "space_group": "Immm", "share_of_atoms": 0.25, "formation_energy_eV_per_atom": -1.502, "structure_is_from": "Alexandria"}], "energy_above_that_mixture_meV_per_atom": 17}, "structure": {"cell": {"a": 7.176, "b": 12.435, "c": 7.311, "beta": 109.13}, "sites": [["Sr", "2a", 0, 0, 0], ["Sr", "4g", 0, 0.3355, 0], ["Pa", "4h", 0, 0.167, 0.5], ["Pu", "2d", 0, 0.5, 0.5], ["P", "4i", 0.2282, 0, 0.7169], ["P", "8j", 0.244, 0.3282, 0.717]], "relaxed_in": "r²SCAN+rVV10", "before_relaxation": {"source": "a calculated one from the Alexandria database", "space_group": "C2/m", "cell": {"a": 7.197, "b": 12.464, "c": 7.321, "beta": 109.13}, "sites": [["Sr", "2a", 0, 0, 0], ["Sr", "4g", 0, 0.335, 0], ["Pa", "4h", 0, 0.1669, 0.5], ["Pu", "2d", 0, 0.5, 0.5], ["P", "4i", 0.2296, 0, 0.7142], ["P", "8j", 0.2424, 0.3292, 0.7143]]}}, "notes_on_the_results": {"notes": ["Through its 6 P, each Sr shares edges with 6 Sr, 4 Pa and 2 Pu, and corners with 4 Pa and 2 Pu. Through its 6 P, Pa shares edges with 6 Sr, 3 Pa and 3 Pu, and corners with 6 Sr. Through its 6 P, Pu shares edges with 6 Sr and 6 Pa, and corners with 6 Sr.", "The formation energy is relative to fcc Sr (ferromagnetic in r²SCAN+rVV10, unlike the real metal; the moments lower that metal by about 8 meV per Sr atom), tetragonal Pa, distorted δ-Pu (not its usual form, antiferromagnetic in r²SCAN+rVV10, unlike the real metal) and black P (measured enthalpies usually start from red P or else from white P, which lies higher)."]}, "run_times": {"relaxation_and_ground_state": ["The learned potential PET-OMat, first guess at the structure, which DFT may not use (12 atoms): 11 s on 4 vCPUs (AMD EPYC).", "r²SCAN+rVV10 single point (12 atoms, 32 k-points, spin-polarised): 3.9 min on 4 vCPUs (Intel Xeon).", "r²SCAN+rVV10 single point, 16 runs (spin-polarised): from 82 s (12 atoms, 5×5×5 k-mesh, light settings) to 17 min (48 atoms, 48 k-points, light settings) on 16 vCPUs (Intel Xeon), summing to 69 min.", "r²SCAN+rVV10 single point (48 atoms, 80 k-points, spin-polarised): 2.2 h on 32 vCPUs (Intel Xeon).", "r²SCAN+rVV10 relaxation, with its SCF unconverged (12 atoms, 135 k-points, spin-polarised): 4.0 min on 16 vCPUs (Intel Xeon).", "r²SCAN+rVV10 relaxation (12 atoms, 135 k-points, spin-polarised, 6 steps): 7.3 min on 32 vCPUs (Intel Xeon).", "r²SCAN+rVV10 single point, with its SCF unconverged (48 atoms, 80 k-points, spin-polarised): 51 min on 16 vCPUs (Intel Xeon).", "r²SCAN+rVV10 single point with band energies, 2 runs (12 atoms, 320 k-points, spin-polarised): 7.7 min (bands at 44 k-points) and 7.8 min (bands at 241 k-points) on 16 vCPUs (Intel Xeon).", "r²SCAN+rVV10 single point with density of states (12 atoms, 4×4×4 k-mesh, 8×8×8 k-mesh for the density of states, spin-polarised): 2.6 min on 16 vCPUs (Intel Xeon).", "r²SCAN+rVV10+SOC single point with density of states (12 atoms, 4×4×4 k-mesh, 8×8×8 k-mesh for the density of states): 12 min on 16 vCPUs (Intel Xeon).", "Together these used 116 vCPU-hours."]}}